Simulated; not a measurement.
{"formula": "TbV4Fe8", "space_group": "I4/mmm", "property": "surface energy and work function", "of": {"face": "(1 1 0)", "terminations": ["2 Fe, with 2 V at 0.80 Å beneath it as cut", "TbFe2, with 2 Fe at 1.39 Å beneath it as cut"]}, "method": {"name": "r²SCAN on a slab", "program": "our DFT code", "known_error": "In our r²SCAN tests on four faces of Fe and Ni, work functions were 0.25 to 1.0 eV too low, and Fe's mean surface energy matched measurement; other magnets' are untested."}, "notes": ["The slab was started in the crystal's magnetic order, and no other was tried at the face.", "The surface stress is rough: in our test on one face of a metal, it went from 0.8 to 1.9 N/m with the mesh and the thickness.", "The moments are sizes, for each element's outermost atoms, however deep those lie. Each is within a sphere whose radius is about 0.4 of its atom's shortest bond, so a change in that bond at the face changes the value by that alone.", "The cut breaks 20.8 Fe–Fe (2.47 to 2.77 Å), 20.8 Tb–Fe (3.08 to 3.27 Å), 13.8 V–Fe (2.63 Å) and 6.9 Tb–V (3.09 Å) bonds per nm², for the two new faces together.", "The slab's two sides differ, so its energy and stress are their means, and any pair of numbers is in the order of the terminations.", "The slab is bare and stoichiometric. A learned potential (PET-OMat) chose its cut and starting positions, from which r²SCAN relaxed it, with its middle held. A reconstruction may have been missed, and no other thickness was tried.", "The remaining notes are on the crystal's structure and ground state.", "Tb is calculated as trivalent, with its 4f electrons held in the core, so their moment and levels are left out. Its PAW file is pslibrary's, regenerated with an added f projector that was set by agreement with VASP.", "r²SCAN puts the magnetic metals Cr, Fe and Co too low in energy beside many of their compounds, so one that has been made can seem unstable, most of all where that element is among its competing phases.", "r²SCAN can give a metal moments that are too large, or that the real one lacks, and can choose the wrong order."], "structure": {"cell": {"a": 8.618, "c": 4.745}, "sites": [["Tb", "2a", 0, 0, 0], ["V", "8i", 0.3581, 0, 0], ["Fe", "8f", 0.25, 0.25, 0.25], ["Fe", "8j", 0.2727, 0.5, 0]], "relaxed_in": "r²SCAN", "starting_structure": "a calculated one from the Materials Project", "slab": {"atoms": 26, "thickness_A": 12.2, "surface_cell": {"a": 4.74, "b": 6.54, "gamma": 68.7}}}, "values": {"mean_surface_energy_J_per_m2": 2.24, "work_function_eV": [4.12, 3.33], "mean_tensile_surface_stress_averaged_over_directions_N_per_m": 1.5, "outer_atoms_move_out_from_slab_middle_A": [{"Fe": -0.07}, {"Tb": -0.03, "Fe": -0.07}], "moment_within_spheres_of_topmost_atoms_μB": [{"Fe": 2.88, "V": 1.8}, {"Fe": 2.74, "V": 1.24}], "their_moment_within_spheres_in_the_crystal_μB": [{"Fe": 2.57, "V": 1.38}, {"Fe": 2.32, "V": 1.38}]}, "ground_state": {"method": "r²SCAN", "program": "our DFT code", "energy_above_hull_meV_per_atom": 76, "magnetic_order_without_4f_moments": "ferrimagnetic"}, "run_times": {"this_property": ["The learned potential PET-OMat, first guess at the structure, which DFT may not use (13 atoms): 9 s on 4 vCPUs (Intel Xeon).", "The learned potential PET-OMat, screening and relaxations of candidate slabs, 3 runs (at most 96 atoms): from 66 s (1 face) to 3.2 min (12 faces) on 16 vCPUs (AMD EPYC), summing to 5.6 min.", "Our DFT code, r²SCAN relaxation in a fixed cell, 5 runs (spin-polarised, cell with vacuum): from 2.0 min (26 atoms, 64 k-points, 5 steps) to 15 min (78 atoms, 20 k-points, 8 steps) on 16 vCPUs (AMD EPYC), summing to 30 min.", "Our DFT code, r²SCAN single point, 9 runs (spin-polarised): from 94 s (13 atoms, 1,296 k-points) to 10 min (78 atoms, 42 k-points, cell with vacuum) on 16 vCPUs (AMD EPYC), summing to 34 min.", "Together these used 19 vCPU-hours.", "These runs were for 5 cuts of its faces together."]}}